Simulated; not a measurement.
{"series": "A free film of HfO2 with faces that come from the fluorite cube's {110}, 8 layers of cations thick, at its crystal's own lattice, with 1 × (O replaced by 2 F) on each face of the cell", "what_changes": "the phase and its face", "about": "These values are gathered from the members' own records, and the series may have further members that aren't given here. A pair of members is compared in the methods that have both. The methods disagree on it if two put it in opposite orders, each by more than any stated margin, and it's otherwise too close to tell if one is within that margin. Signs are counted likewise. A percentage is null where the mean size is within the margin. Agreement between methods doesn't show that they're right.", "quantities": [{"quantity": "the mean surface energy of its two faces, against free HF and H2O at 0 K, in J/m²", "methods_and_checks": ["Single points, in VASP unless another code is named, on r²SCAN+rVV10 structures that the learned potential PET-MAD searched, at 0 K with static nuclei. One-shot HSE06 is HSE06's energy and levels on r²SCAN+rVV10's orbitals, without self-consistency. It hasn't been checked against measurements. A search with twice the effort, from another seed, found a lower form, by over 0.02 J/m², in 3 of 34 films with an ending or moved ions that keep their phase. The largest gain was 0.09 J/m², or 8% of their mean surface energy. The records give the forms so found, but a film with no such start may have missed as much."], "members": [{"member": "monoclinic (P2₁/c), (-101)", "r²SCAN+rVV10": 0.518, "r²SCAN": 0.28, "PBEsol": 0.284, "LDA": 0.433, "one-shot HSE06": 0.194, "HSE06": 0.189}, {"member": "monoclinic (P2₁/c), (011)", "r²SCAN+rVV10": 0.493, "r²SCAN": 0.275, "PBEsol": 0.28, "LDA": 0.395, "one-shot HSE06": 0.202}, {"member": "monoclinic (P2₁/c), (110)", "r²SCAN+rVV10": 0.64, "r²SCAN": 0.419, "PBEsol": 0.402, "LDA": 0.522, "one-shot HSE06": 0.342}, {"member": "polar orthorhombic (Pca2₁), (011)", "note": "A film that we count as having left this phase is 0.05 J/m² lower in r²SCAN+rVV10. Its faces have over 11 μC/cm² of uncancelled charge. The bare film that its change counts from is only metastable, 0.36 J/m² over one that has left the phase, in r²SCAN+rVV10."}, {"member": "polar orthorhombic (Pca2₁), (101)", "note": "A film that we count as having left this phase is 0.23 J/m² lower in r²SCAN+rVV10. Its faces have over 11 μC/cm² of uncancelled charge. Any faces with which it leaves its phase are passed over, so its faces needn't be those that it has at other thicknesses. The bare film that its change counts from is only metastable, 0.27 J/m² over one that has left the phase, in r²SCAN+rVV10."}, {"member": "polar orthorhombic (Pca2₁), (110)", "r²SCAN+rVV10": 0.623, "r²SCAN": 0.387, "PBEsol": 0.383, "LDA": 0.505, "one-shot HSE06": 0.305, "HSE06": 0.301}, {"member": "tetragonal (P4₂/nmc), (100)", "note": "A film that we count as having left this phase is 0.15 J/m² lower in r²SCAN+rVV10. Any faces with which it leaves its phase are passed over, so its faces needn't be those that it has at other thicknesses.", "r²SCAN+rVV10": 0.567, "r²SCAN": 0.328, "PBEsol": 0.326, "LDA": 0.462, "one-shot HSE06": 0.255, "HSE06": 0.252}, {"member": "tetragonal (P4₂/nmc), (112)", "note": "A film that we count as having left this phase is 0.21 J/m² lower in r²SCAN+rVV10. Any faces with which it leaves its phase are passed over, so its faces needn't be those that it has at other thicknesses. The bare film that its change counts from is only metastable, 0.30 J/m² over one that has left the phase, in r²SCAN+rVV10.", "r²SCAN+rVV10": 0.542, "r²SCAN": 0.284, "PBEsol": 0.299, "LDA": 0.492, "one-shot HSE06": 0.188, "HSE06": 0.185}], "agreement": {"margin": 0.02, "all methods": {"on_each_member's_sign": {"agree": 6, "disagree": 0}, "on_each_pair's_order": {"agree": 9, "disagree": 1, "too_close_to_tell": 5}}, "r²SCAN against r²SCAN+rVV10": {"on_each_member's_sign": {"agree": 6, "disagree": 0}, "on_each_pair's_order": {"agree": 11, "disagree": 0, "too_close_to_tell": 4}, "mean_difference": -0.235, "mean_absolute_difference_as_percent_of_the_mean_size": 41.7, "mean_absolute_difference_in_changes_between_members_as_percent_of_their_mean_size": 23.8}, "PBEsol against r²SCAN+rVV10": {"on_each_member's_sign": {"agree": 6, "disagree": 0}, "on_each_pair's_order": {"agree": 11, "disagree": 0, "too_close_to_tell": 4}, "mean_difference": -0.235, "mean_absolute_difference_as_percent_of_the_mean_size": 41.6, "mean_absolute_difference_in_changes_between_members_as_percent_of_their_mean_size": 16.1}, "LDA against r²SCAN+rVV10": {"on_each_member's_sign": {"agree": 6, "disagree": 0}, "on_each_pair's_order": {"agree": 12, "disagree": 1, "too_close_to_tell": 2}, "mean_difference": -0.0957, "mean_absolute_difference_as_percent_of_the_mean_size": 17.0, "mean_absolute_difference_in_changes_between_members_as_percent_of_their_mean_size": 41.5}, "one-shot HSE06 against r²SCAN+rVV10": {"on_each_member's_sign": {"agree": 6, "disagree": 0}, "on_each_pair's_order": {"agree": 11, "disagree": 0, "too_close_to_tell": 4}, "mean_difference": -0.316, "mean_absolute_difference_as_percent_of_the_mean_size": 56.1, "mean_absolute_difference_in_changes_between_members_as_percent_of_their_mean_size": 37.1}, "HSE06 against r²SCAN+rVV10": {"on_each_member's_sign": {"agree": 4, "disagree": 0}, "on_each_pair's_order": {"agree": 5, "disagree": 0, "too_close_to_tell": 1}, "mean_difference": -0.331, "mean_absolute_difference_as_percent_of_the_mean_size": 58.8, "mean_absolute_difference_in_changes_between_members_as_percent_of_their_mean_size": 39.1}}}, {"quantity": "the film's energy over the compound's usual crystal, against free HF and H2O at 0 K, in meV per cation", "methods_and_checks": ["Single points, in VASP unless another code is named, on r²SCAN+rVV10 structures that the learned potential PET-MAD searched, at 0 K with static nuclei. One-shot HSE06 is HSE06's energy and levels on r²SCAN+rVV10's orbitals, without self-consistency. It hasn't been checked against measurements. A search with twice the effort, from another seed, found a lower form, by over 0.02 J/m², in 3 of 34 films with an ending or moved ions that keep their phase. The largest gain was 0.09 J/m², or 8% of their mean surface energy. The records give the forms so found, but a film with no such start may have missed as much."], "members": [{"member": "monoclinic (P2₁/c), (-101)", "r²SCAN+rVV10": 140.3, "r²SCAN": 75.8, "PBEsol": 77.0, "LDA": 117.2, "one-shot HSE06": 52.5, "HSE06": 51.2}, {"member": "monoclinic (P2₁/c), (011)", "r²SCAN+rVV10": 143.4, "r²SCAN": 79.9, "PBEsol": 81.6, "LDA": 114.8, "one-shot HSE06": 58.6}, {"member": "monoclinic (P2₁/c), (110)", "r²SCAN+rVV10": 189.2, "r²SCAN": 123.9, "PBEsol": 118.9, "LDA": 154.2, "one-shot HSE06": 100.9}, {"member": "polar orthorhombic (Pca2₁), (011)", "note": "A film that we count as having left this phase is 0.05 J/m² lower in r²SCAN+rVV10. Its faces have over 11 μC/cm² of uncancelled charge. The bare film that its change counts from is only metastable, 0.36 J/m² over one that has left the phase, in r²SCAN+rVV10.", "r²SCAN+rVV10": 281.6, "r²SCAN": 225.7, "PBEsol": 218.2, "LDA": 246.8, "one-shot HSE06": 208.6}, {"member": "polar orthorhombic (Pca2₁), (101)", "note": "A film that we count as having left this phase is 0.23 J/m² lower in r²SCAN+rVV10. Its faces have over 11 μC/cm² of uncancelled charge. Any faces with which it leaves its phase are passed over, so its faces needn't be those that it has at other thicknesses. The bare film that its change counts from is only metastable, 0.27 J/m² over one that has left the phase, in r²SCAN+rVV10.", "r²SCAN+rVV10": 290.3, "r²SCAN": 235.2, "PBEsol": 229.8, "LDA": 262.0, "one-shot HSE06": 214.8, "HSE06": 213.2}, {"member": "polar orthorhombic (Pca2₁), (110)", "r²SCAN+rVV10": 222.2, "r²SCAN": 171.8, "PBEsol": 168.9, "LDA": 192.3, "one-shot HSE06": 158.8, "HSE06": 158.0}, {"member": "tetragonal (P4₂/nmc), (100)", "note": "A film that we count as having left this phase is 0.15 J/m² lower in r²SCAN+rVV10. Any faces with which it leaves its phase are passed over, so its faces needn't be those that it has at other thicknesses.", "r²SCAN+rVV10": 290.4, "r²SCAN": 241.6, "PBEsol": 228.3, "LDA": 247.0, "one-shot HSE06": 228.7, "HSE06": 227.0}, {"member": "tetragonal (P4₂/nmc), (112)", "note": "A film that we count as having left this phase is 0.21 J/m² lower in r²SCAN+rVV10. Any faces with which it leaves its phase are passed over, so its faces needn't be those that it has at other thicknesses. The bare film that its change counts from is only metastable, 0.30 J/m² over one that has left the phase, in r²SCAN+rVV10.", "r²SCAN+rVV10": 281.6, "r²SCAN": 228.0, "PBEsol": 219.7, "LDA": 254.2, "one-shot HSE06": 208.8, "HSE06": 207.3}], "agreement": {"margin": 3.0, "all methods": {"on_each_member's_sign": {"agree": 8, "disagree": 0}, "on_each_pair's_order": {"agree": 23, "disagree": 2, "too_close_to_tell": 3}}, "r²SCAN against r²SCAN+rVV10": {"on_each_member's_sign": {"agree": 8, "disagree": 0}, "on_each_pair's_order": {"agree": 26, "disagree": 0, "too_close_to_tell": 2}, "mean_difference": -57.1, "mean_absolute_difference_as_percent_of_the_mean_size": 24.9, "mean_absolute_difference_in_changes_between_members_as_percent_of_their_mean_size": 10.2}, "PBEsol against r²SCAN+rVV10": {"on_each_member's_sign": {"agree": 8, "disagree": 0}, "on_each_pair's_order": {"agree": 26, "disagree": 0, "too_close_to_tell": 2}, "mean_difference": -62.1, "mean_absolute_difference_as_percent_of_the_mean_size": 27.0, "mean_absolute_difference_in_changes_between_members_as_percent_of_their_mean_size": 6.5}, "LDA against r²SCAN+rVV10": {"on_each_member's_sign": {"agree": 8, "disagree": 0}, "on_each_pair's_order": {"agree": 23, "disagree": 1, "too_close_to_tell": 4}, "mean_difference": -31.3, "mean_absolute_difference_as_percent_of_the_mean_size": 13.6, "mean_absolute_difference_in_changes_between_members_as_percent_of_their_mean_size": 9.5}, "one-shot HSE06 against r²SCAN+rVV10": {"on_each_member's_sign": {"agree": 8, "disagree": 0}, "on_each_pair's_order": {"agree": 26, "disagree": 0, "too_close_to_tell": 2}, "mean_difference": -75.9, "mean_absolute_difference_as_percent_of_the_mean_size": 33.0, "mean_absolute_difference_in_changes_between_members_as_percent_of_their_mean_size": 16.3}, "HSE06 against r²SCAN+rVV10": {"on_each_member's_sign": {"agree": 5, "disagree": 0}, "on_each_pair's_order": {"agree": 9, "disagree": 0, "too_close_to_tell": 1}, "mean_difference": -73.6, "mean_absolute_difference_as_percent_of_the_mean_size": 30.1, "mean_absolute_difference_in_changes_between_members_as_percent_of_their_mean_size": 17.5}}}, {"quantity": "the film's gap, in eV", "methods_and_checks": ["Single points, in VASP unless another code is named, on r²SCAN+rVV10 structures that the learned potential PET-MAD searched, at 0 K with static nuclei. One-shot HSE06 is HSE06's energy and levels on r²SCAN+rVV10's orbitals, without self-consistency. The crystals' ionisation energies in HSE06, one-shot or self-consistent, against 9 from photoemission on oxides and GaN: 7% off on average (our mark is 10%), and 3 are too large in size; the changes between them are 71% off (mark 50%), and 24 of 27 go the right way. This missed our marks. A search with twice the effort, from another seed, found a lower form, by over 0.02 J/m², in 3 of 34 films with an ending or moved ions that keep their phase. The largest gain was 0.09 J/m², or 8% of their mean surface energy. The records give the forms so found, but a film with no such start may have missed as much. One-shot gaps are wider than self-consistent ones by 10% in TiO2, 32% in CeO2, and within 5% of them in our other compounds that had both."], "members": [{"member": "monoclinic (P2₁/c), (-101)", "r²SCAN+rVV10": 4.71, "one-shot HSE06": 5.93, "HSE06": 5.83}, {"member": "monoclinic (P2₁/c), (011)", "r²SCAN+rVV10": 4.64, "one-shot HSE06": 5.86}, {"member": "monoclinic (P2₁/c), (110)", "r²SCAN+rVV10": 4.6, "one-shot HSE06": 5.84}, {"member": "polar orthorhombic (Pca2₁), (011)", "note": "A film that we count as having left this phase is 0.05 J/m² lower in r²SCAN+rVV10. Its faces have over 11 μC/cm² of uncancelled charge. The bare film that its change counts from is only metastable, 0.36 J/m² over one that has left the phase, in r²SCAN+rVV10.", "r²SCAN+rVV10": 3.88, "one-shot HSE06": 5.11}, {"member": "polar orthorhombic (Pca2₁), (101)", "note": "A film that we count as having left this phase is 0.23 J/m² lower in r²SCAN+rVV10. Its faces have over 11 μC/cm² of uncancelled charge. Any faces with which it leaves its phase are passed over, so its faces needn't be those that it has at other thicknesses. The bare film that its change counts from is only metastable, 0.27 J/m² over one that has left the phase, in r²SCAN+rVV10.", "r²SCAN+rVV10": 3.37, "one-shot HSE06": 4.64, "HSE06": 4.42}, {"member": "polar orthorhombic (Pca2₁), (110)", "r²SCAN+rVV10": 4.76, "one-shot HSE06": 6.02, "HSE06": 5.92}, {"member": "tetragonal (P4₂/nmc), (100)", "note": "A film that we count as having left this phase is 0.15 J/m² lower in r²SCAN+rVV10. Any faces with which it leaves its phase are passed over, so its faces needn't be those that it has at other thicknesses.", "r²SCAN+rVV10": 4.88, "one-shot HSE06": 6.1, "HSE06": 5.99}, {"member": "tetragonal (P4₂/nmc), (112)", "note": "A film that we count as having left this phase is 0.21 J/m² lower in r²SCAN+rVV10. Any faces with which it leaves its phase are passed over, so its faces needn't be those that it has at other thicknesses. The bare film that its change counts from is only metastable, 0.30 J/m² over one that has left the phase, in r²SCAN+rVV10.", "r²SCAN+rVV10": 4.86, "one-shot HSE06": 6.15, "HSE06": 6.04}], "agreement": {"margin": 0.05, "all methods": {"on_each_member's_sign": {"agree": 8, "disagree": 0}, "on_each_pair's_order": {"agree": 25, "disagree": 0, "too_close_to_tell": 3}}, "one-shot HSE06 against r²SCAN+rVV10": {"on_each_member's_sign": {"agree": 8, "disagree": 0}, "on_each_pair's_order": {"agree": 25, "disagree": 0, "too_close_to_tell": 3}, "mean_difference": 1.24, "mean_absolute_difference_as_percent_of_the_mean_size": 27.9, "mean_absolute_difference_in_changes_between_members_as_percent_of_their_mean_size": 5.4}, "HSE06 against r²SCAN+rVV10": {"on_each_member's_sign": {"agree": 5, "disagree": 0}, "on_each_pair's_order": {"agree": 8, "disagree": 0, "too_close_to_tell": 2}, "mean_difference": 1.12, "mean_absolute_difference_as_percent_of_the_mean_size": 24.9, "mean_absolute_difference_in_changes_between_members_as_percent_of_their_mean_size": 9.8}}}, {"quantity": "the crystal's ionisation energy through the film's faces, as their mean, in eV", "methods_and_checks": ["Single points, in VASP unless another code is named, on r²SCAN+rVV10 structures that the learned potential PET-MAD searched, at 0 K with static nuclei. One-shot HSE06 is HSE06's energy and levels on r²SCAN+rVV10's orbitals, without self-consistency. The crystals' ionisation energies in HSE06, one-shot or self-consistent, against 9 from photoemission on oxides and GaN: 7% off on average (our mark is 10%), and 3 are too large in size; the changes between them are 71% off (mark 50%), and 24 of 27 go the right way. This missed our marks. A search with twice the effort, from another seed, found a lower form, by over 0.02 J/m², in 3 of 34 films with an ending or moved ions that keep their phase. The largest gain was 0.09 J/m², or 8% of their mean surface energy. The records give the forms so found, but a film with no such start may have missed as much. One-shot gaps are wider than self-consistent ones by 10% in TiO2, 32% in CeO2, and within 5% of them in our other compounds that had both."], "members": [{"member": "monoclinic (P2₁/c), (-101)", "r²SCAN+rVV10": 8.72, "one-shot HSE06": 9.46, "HSE06": 9.53}, {"member": "monoclinic (P2₁/c), (011)", "r²SCAN+rVV10": 8.31, "one-shot HSE06": 9.04}, {"member": "monoclinic (P2₁/c), (110)", "r²SCAN+rVV10": 8.48, "one-shot HSE06": 9.21}, {"member": "polar orthorhombic (Pca2₁), (011)", "note": "A film that we count as having left this phase is 0.05 J/m² lower in r²SCAN+rVV10. Its faces have over 11 μC/cm² of uncancelled charge. The bare film that its change counts from is only metastable, 0.36 J/m² over one that has left the phase, in r²SCAN+rVV10."}, {"member": "polar orthorhombic (Pca2₁), (101)", "note": "A film that we count as having left this phase is 0.23 J/m² lower in r²SCAN+rVV10. Its faces have over 11 μC/cm² of uncancelled charge. Any faces with which it leaves its phase are passed over, so its faces needn't be those that it has at other thicknesses. The bare film that its change counts from is only metastable, 0.27 J/m² over one that has left the phase, in r²SCAN+rVV10."}, {"member": "polar orthorhombic (Pca2₁), (110)", "r²SCAN+rVV10": 8.39, "one-shot HSE06": 9.15, "HSE06": 9.2}, {"member": "tetragonal (P4₂/nmc), (100)", "note": "A film that we count as having left this phase is 0.15 J/m² lower in r²SCAN+rVV10. Any faces with which it leaves its phase are passed over, so its faces needn't be those that it has at other thicknesses.", "r²SCAN+rVV10": 8.38, "one-shot HSE06": 9.09, "HSE06": 9.15}, {"member": "tetragonal (P4₂/nmc), (112)", "note": "A film that we count as having left this phase is 0.21 J/m² lower in r²SCAN+rVV10. Any faces with which it leaves its phase are passed over, so its faces needn't be those that it has at other thicknesses. The bare film that its change counts from is only metastable, 0.30 J/m² over one that has left the phase, in r²SCAN+rVV10.", "r²SCAN+rVV10": 9.12, "one-shot HSE06": 9.83, "HSE06": 9.93}], "agreement": {"margin": 0.05, "all methods": {"on_each_member's_sign": {"agree": 6, "disagree": 0}, "on_each_pair's_order": {"agree": 13, "disagree": 0, "too_close_to_tell": 2}}, "one-shot HSE06 against r²SCAN+rVV10": {"on_each_member's_sign": {"agree": 6, "disagree": 0}, "on_each_pair's_order": {"agree": 13, "disagree": 0, "too_close_to_tell": 2}, "mean_difference": 0.73, "mean_absolute_difference_as_percent_of_the_mean_size": 8.5, "mean_absolute_difference_in_changes_between_members_as_percent_of_their_mean_size": 6.6}, "HSE06 against r²SCAN+rVV10": {"on_each_member's_sign": {"agree": 4, "disagree": 0}, "on_each_pair's_order": {"agree": 5, "disagree": 0, "too_close_to_tell": 1}, "mean_difference": 0.8, "mean_absolute_difference_as_percent_of_the_mean_size": 9.2, "mean_absolute_difference_in_changes_between_members_as_percent_of_their_mean_size": 4.7}}}, {"quantity": "the energy of the change from the bare film, against free HF and H2O at 0 K, in eV for each (O replaced by 2 F)", "methods_and_checks": ["Single points, in VASP unless another code is named, on r²SCAN+rVV10 structures that the learned potential PET-MAD searched, at 0 K with static nuclei. One-shot HSE06 is HSE06's energy and levels on r²SCAN+rVV10's orbitals, without self-consistency. It hasn't been checked against measurements. A search with twice the effort, from another seed, found a lower form, by over 0.02 J/m², in 3 of 34 films with an ending or moved ions that keep their phase. The largest gain was 0.09 J/m², or 8% of their mean surface energy. The records give the forms so found, but a film with no such start may have missed as much."], "members": [{"member": "monoclinic (P2₁/c), (-101)", "r²SCAN+rVV10": -2.883, "r²SCAN": -2.892, "PBEsol": -2.622, "LDA": -2.772, "one-shot HSE06": -2.768, "HSE06": -2.767}, {"member": "monoclinic (P2₁/c), (011)", "r²SCAN+rVV10": -3.468, "r²SCAN": -3.436, "PBEsol": -3.149, "LDA": -3.345, "one-shot HSE06": -3.287}, {"member": "monoclinic (P2₁/c), (110)", "r²SCAN+rVV10": -2.979, "r²SCAN": -2.939, "PBEsol": -2.665, "LDA": -2.83, "one-shot HSE06": -2.776}, {"member": "polar orthorhombic (Pca2₁), (011)", "note": "A film that we count as having left this phase is 0.05 J/m² lower in r²SCAN+rVV10. Its faces have over 11 μC/cm² of uncancelled charge. The bare film that its change counts from is only metastable, 0.36 J/m² over one that has left the phase, in r²SCAN+rVV10.", "r²SCAN+rVV10": -3.103, "r²SCAN": -3.064, "PBEsol": -2.798, "LDA": -3.003, "one-shot HSE06": -2.918}, {"member": "polar orthorhombic (Pca2₁), (101)", "note": "A film that we count as having left this phase is 0.23 J/m² lower in r²SCAN+rVV10. Its faces have over 11 μC/cm² of uncancelled charge. Any faces with which it leaves its phase are passed over, so its faces needn't be those that it has at other thicknesses. The bare film that its change counts from is only metastable, 0.27 J/m² over one that has left the phase, in r²SCAN+rVV10.", "r²SCAN+rVV10": -3.419, "r²SCAN": -3.379, "PBEsol": -3.116, "LDA": -3.304, "one-shot HSE06": -3.244, "HSE06": -3.243}, {"member": "polar orthorhombic (Pca2₁), (110)", "r²SCAN+rVV10": -3.303, "r²SCAN": -3.269, "PBEsol": -2.959, "LDA": -3.116, "one-shot HSE06": -3.112, "HSE06": -3.107}, {"member": "tetragonal (P4₂/nmc), (112)", "note": "A film that we count as having left this phase is 0.21 J/m² lower in r²SCAN+rVV10. Any faces with which it leaves its phase are passed over, so its faces needn't be those that it has at other thicknesses. The bare film that its change counts from is only metastable, 0.30 J/m² over one that has left the phase, in r²SCAN+rVV10.", "r²SCAN+rVV10": -3.507, "r²SCAN": -3.519, "PBEsol": -3.187, "LDA": -3.224, "one-shot HSE06": -3.416, "HSE06": -3.409}], "agreement": {"margin": 0.03, "all methods": {"on_each_member's_sign": {"agree": 7, "disagree": 0}, "on_each_pair's_order": {"agree": 18, "disagree": 2, "too_close_to_tell": 1}}, "r²SCAN against r²SCAN+rVV10": {"on_each_member's_sign": {"agree": 7, "disagree": 0}, "on_each_pair's_order": {"agree": 21, "disagree": 0}, "mean_difference": 0.0234, "mean_absolute_difference_as_percent_of_the_mean_size": 0.9, "mean_absolute_difference_in_changes_between_members_as_percent_of_their_mean_size": 8.2}, "PBEsol against r²SCAN+rVV10": {"on_each_member's_sign": {"agree": 7, "disagree": 0}, "on_each_pair's_order": {"agree": 21, "disagree": 0}, "mean_difference": 0.309, "mean_absolute_difference_as_percent_of_the_mean_size": 9.6, "mean_absolute_difference_in_changes_between_members_as_percent_of_their_mean_size": 9.4}, "LDA against r²SCAN+rVV10": {"on_each_member's_sign": {"agree": 7, "disagree": 0}, "on_each_pair's_order": {"agree": 19, "disagree": 2}, "mean_difference": 0.153, "mean_absolute_difference_as_percent_of_the_mean_size": 4.7, "mean_absolute_difference_in_changes_between_members_as_percent_of_their_mean_size": 23.2}, "one-shot HSE06 against r²SCAN+rVV10": {"on_each_member's_sign": {"agree": 7, "disagree": 0}, "on_each_pair's_order": {"agree": 20, "disagree": 0, "too_close_to_tell": 1}, "mean_difference": 0.163, "mean_absolute_difference_as_percent_of_the_mean_size": 5.0, "mean_absolute_difference_in_changes_between_members_as_percent_of_their_mean_size": 15.7}, "HSE06 against r²SCAN+rVV10": {"on_each_member's_sign": {"agree": 4, "disagree": 0}, "on_each_pair's_order": {"agree": 6, "disagree": 0}, "mean_difference": 0.147, "mean_absolute_difference_as_percent_of_the_mean_size": 4.5, "mean_absolute_difference_in_changes_between_members_as_percent_of_their_mean_size": 17.8}}}, {"quantity": "the mean surface stress, in N/m", "methods_and_checks": ["Single points, in VASP unless another code is named, on r²SCAN+rVV10 structures that the learned potential PET-MAD searched, at 0 K with static nuclei. One-shot HSE06 is HSE06's energy and levels on r²SCAN+rVV10's orbitals, without self-consistency. It hasn't been checked against measurements. A search with twice the effort, from another seed, found a lower form, by over 0.02 J/m², in 3 of 34 films with an ending or moved ions that keep their phase. The largest gain was 0.09 J/m², or 8% of their mean surface energy. The records give the forms so found, but a film with no such start may have missed as much."], "members": [{"member": "monoclinic (P2₁/c), (-101)", "r²SCAN+rVV10": 1.48}, {"member": "monoclinic (P2₁/c), (011)", "r²SCAN+rVV10": 0.26}, {"member": "monoclinic (P2₁/c), (110)", "r²SCAN+rVV10": 0.15}, {"member": "polar orthorhombic (Pca2₁), (011)", "note": "A film that we count as having left this phase is 0.05 J/m² lower in r²SCAN+rVV10. Its faces have over 11 μC/cm² of uncancelled charge. The bare film that its change counts from is only metastable, 0.36 J/m² over one that has left the phase, in r²SCAN+rVV10."}, {"member": "polar orthorhombic (Pca2₁), (101)", "note": "A film that we count as having left this phase is 0.23 J/m² lower in r²SCAN+rVV10. Its faces have over 11 μC/cm² of uncancelled charge. Any faces with which it leaves its phase are passed over, so its faces needn't be those that it has at other thicknesses. The bare film that its change counts from is only metastable, 0.27 J/m² over one that has left the phase, in r²SCAN+rVV10."}, {"member": "polar orthorhombic (Pca2₁), (110)", "r²SCAN+rVV10": -0.19}, {"member": "tetragonal (P4₂/nmc), (100)", "note": "A film that we count as having left this phase is 0.15 J/m² lower in r²SCAN+rVV10. Any faces with which it leaves its phase are passed over, so its faces needn't be those that it has at other thicknesses.", "r²SCAN+rVV10": 0.9}, {"member": "tetragonal (P4₂/nmc), (112)", "note": "A film that we count as having left this phase is 0.21 J/m² lower in r²SCAN+rVV10. Any faces with which it leaves its phase are passed over, so its faces needn't be those that it has at other thicknesses. The bare film that its change counts from is only metastable, 0.30 J/m² over one that has left the phase, in r²SCAN+rVV10.", "r²SCAN+rVV10": 0.7}]}, {"quantity": "the vacuum's level beside the polarisation's negative face, over that beside its positive one, in eV", "methods_and_checks": ["Single points, in VASP unless another code is named, on r²SCAN+rVV10 structures that the learned potential PET-MAD searched, at 0 K with static nuclei. One-shot HSE06 is HSE06's energy and levels on r²SCAN+rVV10's orbitals, without self-consistency. It hasn't been checked against measurements. A search with twice the effort, from another seed, found a lower form, by over 0.02 J/m², in 3 of 34 films with an ending or moved ions that keep their phase. The largest gain was 0.09 J/m², or 8% of their mean surface energy. The records give the forms so found, but a film with no such start may have missed as much."], "members": [{"member": "polar orthorhombic (Pca2₁), (011)", "note": "A film that we count as having left this phase is 0.05 J/m² lower in r²SCAN+rVV10. Its faces have over 11 μC/cm² of uncancelled charge. The bare film that its change counts from is only metastable, 0.36 J/m² over one that has left the phase, in r²SCAN+rVV10.", "r²SCAN+rVV10": 1.32, "r²SCAN": 1.32, "PBEsol": 1.18, "LDA": 1.17}, {"member": "polar orthorhombic (Pca2₁), (101)", "note": "A film that we count as having left this phase is 0.23 J/m² lower in r²SCAN+rVV10. Its faces have over 11 μC/cm² of uncancelled charge. Any faces with which it leaves its phase are passed over, so its faces needn't be those that it has at other thicknesses. The bare film that its change counts from is only metastable, 0.27 J/m² over one that has left the phase, in r²SCAN+rVV10.", "r²SCAN+rVV10": 2.34, "r²SCAN": 2.35, "PBEsol": 2.14, "LDA": 2.12}], "agreement": {"margin": 0.05, "all methods": {"on_each_member's_sign": {"agree": 2, "disagree": 0}, "on_each_pair's_order": {"agree": 1, "disagree": 0}}, "r²SCAN against r²SCAN+rVV10": {"on_each_member's_sign": {"agree": 2, "disagree": 0}, "on_each_pair's_order": {"agree": 1, "disagree": 0}, "mean_difference": 0.005, "mean_absolute_difference_as_percent_of_the_mean_size": 0.3, "mean_absolute_difference_in_changes_between_members_as_percent_of_their_mean_size": 1.0}, "PBEsol against r²SCAN+rVV10": {"on_each_member's_sign": {"agree": 2, "disagree": 0}, "on_each_pair's_order": {"agree": 1, "disagree": 0}, "mean_difference": -0.17, "mean_absolute_difference_as_percent_of_the_mean_size": 9.3, "mean_absolute_difference_in_changes_between_members_as_percent_of_their_mean_size": 5.9}, "LDA against r²SCAN+rVV10": {"on_each_member's_sign": {"agree": 2, "disagree": 0}, "on_each_pair's_order": {"agree": 1, "disagree": 0}, "mean_difference": -0.185, "mean_absolute_difference_as_percent_of_the_mean_size": 10.1, "mean_absolute_difference_in_changes_between_members_as_percent_of_their_mean_size": 6.9}}}, {"quantity": "the polar shift in the film's middle, as a percentage of the crystal's", "methods_and_checks": ["Single points, in VASP unless another code is named, on r²SCAN+rVV10 structures that the learned potential PET-MAD searched, at 0 K with static nuclei. One-shot HSE06 is HSE06's energy and levels on r²SCAN+rVV10's orbitals, without self-consistency. It hasn't been checked against measurements. A search with twice the effort, from another seed, found a lower form, by over 0.02 J/m², in 3 of 34 films with an ending or moved ions that keep their phase. The largest gain was 0.09 J/m², or 8% of their mean surface energy. The records give the forms so found, but a film with no such start may have missed as much."], "members": [{"member": "polar orthorhombic (Pca2₁), (011)", "note": "A film that we count as having left this phase is 0.05 J/m² lower in r²SCAN+rVV10. Its faces have over 11 μC/cm² of uncancelled charge. The bare film that its change counts from is only metastable, 0.36 J/m² over one that has left the phase, in r²SCAN+rVV10.", "r²SCAN+rVV10": 43.0}, {"member": "polar orthorhombic (Pca2₁), (101)", "note": "A film that we count as having left this phase is 0.23 J/m² lower in r²SCAN+rVV10. Its faces have over 11 μC/cm² of uncancelled charge. Any faces with which it leaves its phase are passed over, so its faces needn't be those that it has at other thicknesses. The bare film that its change counts from is only metastable, 0.27 J/m² over one that has left the phase, in r²SCAN+rVV10.", "r²SCAN+rVV10": 51.0}, {"member": "polar orthorhombic (Pca2₁), (110)", "r²SCAN+rVV10": 95.0}]}]}